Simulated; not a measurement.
{"formula": "Ca2TiVO6", "space_group": "P2_1/m", "property": "Bader charges", "method": {"name": "r²SCAN+U (U = 1.4 eV on Ti and 1 eV on V), with Bader's analysis of the density", "program": "our DFT code", "known_error": "In our tests on over 100 crystals, our DFT code's and VASP's mean charges of an element differed by 0.01 e in the median, and by about 0.3 e at most, in perchlorates, where our DFT code's match a calculation with all the electrons."}, "notes": ["A Bader charge is not an oxidation state: in a salt it's usually smaller, and in an alloy it also counts how the atoms share the space.", "Our own script averages the atoms' charges, and gives any maximum of the density on a bond between two like atoms of a non-metal or metalloid to those atoms.", "The remaining notes are on the crystal's structure and ground state.", "r²SCAN+U can choose the wrong magnetic order, or give one to a crystal that really has none.", "A U can give moments to a compound with one d electron that really has none, as it does the metal SrVO₃, and VO₂, whose ions really pair."], "values": {"mean_charges_e": {"Ca": 1.6, "Ti": 2.37, "V": 2.23, "O": -1.3}, "mean_basin_volumes_Å3": {"Ca": 11.2, "Ti": 6.7, "V": 6.7, "O": 12.3}}, "structure": {"cell": {"a": 5.316, "b": 7.618, "c": 5.424, "beta": 90.95}, "sites": [["Ca", "2e", 0.0092, 0.25, 0.5408], ["Ca", "2e", 0.4949, 0.25, 0.0423], ["Ti", "2a", 0, 0, 0], ["V", "2d", 0.5, 0, 0.5], ["O", "2e", 0.5736, 0.25, 0.4828], ["O", "2e", 0.9264, 0.25, 0.9787], ["O", "4f", 0.2167, 0.04, 0.2948], ["O", "4f", 0.2884, 0.0372, 0.7915]], "relaxed_in": "r²SCAN+U (U = 1.4 eV on Ti and 1 eV on V)", "starting_structure": "a calculated one from the Open Quantum Materials Database"}, "ground_state": {"method": "r²SCAN+U", "program": "our DFT code", "energy_above_hull_meV_per_atom": 10, "magnetic_order": "antiferromagnetic"}, "run_times": {"this_property": ["Our DFT code, r²SCAN+U single point with Bader charges (20 atoms, 200 k-points, spin-polarised): 72 s on 16 vCPUs (AMD EPYC)."]}}